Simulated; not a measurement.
{"step": "Ru(CH3CH(CH2)CH3)Cl3* → RuCl3* + CH3CH(CH2)CH3*", "abbreviations": {"CH3CH(CH2)CH3": "isobutyl, C4H9"}, "face": "RuAl(100)", "about": "Part of a network of reactions for the thermal atomic layer deposition of RuAl on itself. The slab was cut from the crystal at rev-vdW-DF2's lattice (a = 2.993 Å), and is 8.8 Å thick, with its lowest 57% of atoms held and Al outermost. In rev-vdW-DF2 it had the lowest surface energy of 8 endings of 5 low-index faces that aren't polar, each in its smallest cell, at chemical potentials midway between those of the film's equilibria with its two neighbouring solids. In rev-vdW-DF2's tests of this slab with Cl, CO and an adatom, a finer k-mesh than the energies' moved an energy of adsorption by up to 0.02 eV (0.9%), a wider cell (where the site was the same) by 0.02 eV (0.9%), and more held layers by 0.02 eV (1.2%), where the percentages are of those energies' mean size.", "method": "Plane-wave PAW DFT in our DFT code. rev-vdW-DF2 made the structures and vibrations, from starts that learned potentials proposed, and r²SCAN+rVV10, optB88-vdW and RPBE are single points on those structures. optB88-vdW is close kin to rev-vdW-DF2, so their agreement shows little, and RPBE has no dispersion, so it binds large fragments too weakly. A star marks what is adsorbed. Each fragment is alone in its cell on a clean face, where a film that grows is crowded and rough. Energies are electronic, with no zero-point energy unless they say so. The slab is Al48Ru36, with its lowest 48 atoms held, in a cell of 1.07 nm² by 27.5 Å, with a dipole correction. Its k-mesh is 2×2 shifted for structures and 3×3 for energies, which are extrapolated from a Gaussian smearing of 0.2 eV. Each energy had a search for lower electronic states. rev-vdW-DF2's also tested for a magnet, and the other methods have spin only where it found one. Wavenumbers are with the slab held still, so by the reduced mass the stretch of a bond to one of its atoms is too low, by up to about half where that atom is much the lighter. Reactants and products are each at their lowest found, and apart, from runs that aren't among those timed here. Atoms count as bonded within 1.22 times the sum of their covalent radii plus 0.1 Å, and hollows of different stacking aren't told apart.", "search": "The learned potential PET-MAD began 18 scans and 40 guesses with the bonds half made, and refined the lowest, which it also tried at 24 other places. Another learned potential climbed from 32 copies of the lowest tops. DFT tried 4 of the lowest paths, and a lower one may exist. Moves between sites and conformers are taken to be faster than the step. One calculator jumped between all these structures, which is the likely cause of any warning on its trajectory's energy.", "known_errors": ["Against 15 barriers of small molecules on Ru, Rh, Ir and NiAl, derived from measurements (three are those of functionals that match molecular beams, one of them RPBE), the mean absolute error was 0.41 eV (46% of the mean size) in rev-vdW-DF2, 0.50 (55%) in r²SCAN+rVV10, 0.35 (39%) in optB88-vdW and 0.16 (18%) in RPBE. On average rev-vdW-DF2 put the 7 from the gas 0.56 eV (77%) too low, the 5 splittings on the surface 0.29 eV (31%) too low and the 3 recombinations 0.28 eV (22%) too high. In rev-vdW-DF2, 29 differences between them of over 0.2 eV (0.87 on average) were 58% off, and 86% had the right sign. So rev-vdW-DF2 missed our pass mark (0.2 eV and 25%, with differences under 50% off and 85% right in sign). RPBE met it. Trends between faces are barely tested. No measured case had a halogen, a precursor or a large ligand, or was on Mo or a silicide.", "In all 26 whole reactions that were checked against tabulated enthalpies (of metal halides, carbonyls and RuO₄), all four methods put the way from the gaseous precursor to the film too far uphill, by a mean 1.6 to 1.9 eV a molecule (47% to 57% of the mean size). Their spread doesn't show this error, and how it's shared among the steps is unknown.", "A random 162 steps were searched again on PET-MAD alone, about three times as hard and from another seed. In rev-vdW-DF2 its top was over 0.1 eV lower (about 14% of a typical barrier) in 24, and that much higher in 11. Only 10 of the lower ones were converged saddles that lead to the products, and those were at most 0.5 eV lower.", "As a test of the program alone, VASP made r²SCAN+rVV10 single points on the same structures for 1099 steps of smaller fragments without spin. Its barriers differed from our DFT code's by a mean 0.004 eV (0.6% of their mean size), and by at most 0.03."], "outcome": "The top is a saddle that was converged on DFT's forces, with a negative curvature along its mode. DFT relaxations from its two sides gave the structures before and after it. Those could stop at 0.05 eV/Å, so either may be a shelf and no true minimum.", "top_above_the_reactants_eV": {"rev-vdW-DF2": 1.19, "r²SCAN+rVV10": 1.48, "optB88-vdW": 1.1, "RPBE": 1.24, "range": "0.38 eV, 30% of their mean size (0.38 eV without RPBE)"}, "reaction_energy_eV": {"rev-vdW-DF2": 0.32, "r²SCAN+rVV10": 0.66, "optB88-vdW": 0.23, "RPBE": 0.01, "range": "0.65 eV, 213% of their mean size (0.43 eV without RPBE)", "signs": "too near zero to tell"}, "rates": {"about": "By transition-state theory, at kT/h over the highest in free energy of the top and the two sides, with no tunnelling, diffusion or count of equivalent paths. Where two fragments meet, a constant is per site, and is to be multiplied by both coverages. The adsorbate's atoms vibrate harmonically on a rigid slab, with imaginary modes and those under 50 cm⁻¹ raised to that, which understates the entropy of what is loosely bound.", "°C": [200, 300, 400], "forward": {"rev-vdW-DF2_zero_point_change_to_the_top_eV": -0.06, "rev-vdW-DF2_prefactor_over_the_top_at_300_°C_per_s": "5.3e+12", "log10_rate_constant_per_s": {"rev-vdW-DF2": [0.6, 2.8, 4.3], "r²SCAN+rVV10": [-2.4, 0.2, 2.1], "optB88-vdW": [1.6, 3.6, 5.0], "RPBE": [0.1, 2.3, 3.9], "range": [4.0, 3.4, 2.9], "range_without_RPBE": [4.0, 3.4, 2.9]}}, "backward": {"rev-vdW-DF2_zero_point_change_to_the_top_eV": -0.01, "rev-vdW-DF2_prefactor_over_the_top_at_300_°C_per_s": "1.8e+11", "log10_rate_constant_per_s": {"rev-vdW-DF2": [2.1, 3.7, 4.8], "r²SCAN+rVV10": [2.6, 4.1, 5.2], "optB88-vdW": [2.1, 3.7, 4.8], "RPBE": [-1.8, 0.5, 2.1], "range": [4.4, 3.6, 3.1], "range_without_RPBE": [0.5, 0.4, 0.4]}}}, "in_rev-vdW-DF2": {"apart": {"Ru(CH3CH(CH2)CH3)Cl3*": "Ru to 4 Al; C to 1 Al; Cl to 1 Al (×3)", "RuCl3*": "Ru to 4 Al and 1 Ru; Cl to 1 Al (×3)", "CH3CH(CH2)CH3*": "C to 1 Al"}, "along_the_path": {"before": {"eV_against_the_top_on_the_structures_mesh": -1.05, "parting_Ru1–C2_Å": 2.11, "bonded": "Ru to 3 Al; Cl to 1 Al (×3)"}, "top": {"eV_against_the_top_on_the_structures_mesh": 0.0, "parting_Ru1–C2_Å": 2.84, "bonded": "Ru to 2 Al; C to 1 Al; Cl to 1 Al; Cl to 2 Al (×2)"}, "after": {"eV_against_the_top_on_the_structures_mesh": -0.81, "parting_Ru1–C2_Å": 4.59, "bonded": "Ru to 4 Al and 1 Ru; C to 1 Al; Cl to 1 Al (×3)"}}, "at_the_top": {"bonds_to_the_slab_Å": {"Ru1–Al(s)": [2.5, 2.5], "C2–Al(s)": [2.04], "Cl15–Al(s)": [2.35], "Cl16–Al(s)": [2.7, 2.72], "Cl17–Al(s)": [2.59, 2.73]}, "own_bonds_Å": {"Ru1–H3": 1.88, "C2–H3": 1.16, "C2–C5": 1.54, "C5–C7": 1.53, "C5–C11": 1.53, "Ru1–Cl15": 2.43, "Ru1–Cl16": 2.4, "Ru1–Cl17": 2.44}, "bader_charge_e": -2.95, "bader_charges_e": {"Ru1": -0.16, "C2": -0.61, "C5": 0.08, "C7": 0.02, "C11": 0.02, "Cl15": -0.71, "Cl16": -0.66, "Cl17": -0.7}, "work_function_eV": {"clean": 3.36, "with_it": 4.27}, "largest_move_of_a_slab_atom_Å": 0.31, "wavenumbers_cm-1": "38i 46 65 68 77 83 126 131 144 154 162 166 208 214 222 232 238 256 261 301 379 422 531 549 815 889 902 935 960 1032 1123 1138 1164 1280 1303 1329 1336 1360 1410 1428 1444 1446 2384 2838 2892 2912 2926 2955 2988 2996 2999", "structure_Å": "Ru1 0.00 0.00 2.01; C2 0.92 -2.67 2.30; H3 0.31 -1.74 2.64; H4 0.10 -3.41 2.44; C5 1.99 -2.89 3.38; H6 2.87 -2.28 3.13; C7 2.42 -4.35 3.39; H8 2.82 -4.67 2.41; H9 1.58 -5.02 3.62; H10 3.21 -4.53 4.14; C11 1.50 -2.47 4.77; H12 1.22 -1.41 4.79; H13 0.61 -3.06 5.06; H14 2.27 -2.63 5.54; Cl15 2.39 0.29 2.36; Cl16 -0.59 2.30 2.34; Cl17 -2.41 -0.27 2.31; Al(s) 0.53 1.42 0.02; Al(s) -1.11 -1.04 0.03; Al(s) 1.34 -2.72 0.30; Al(s) 3.02 -0.19 0.15; Al(s) -1.86 3.06 0.09; Al(s) -3.53 0.52 0.12"}}, "doubts": ["Some of these results are doubtful; see the notes after them."], "notes_on_the_results": {"doubts": ["RuCl3* is 0.34 eV higher in rev-vdW-DF2 in the lowest pose found with no bond past the usual limit."]}, "run_times": ["a search for a fragment's poses with the learned potential PET-MAD (101 atoms): 792 s on 16 vCPUs (Intel Xeon).", "a search for a step's saddles with the learned potential PET-MAD (101 atoms): 4,478 s on 16 vCPUs (Intel Xeon).", "rev-vdW-DF2 search for a saddle and its ends in our DFT code, with the learned potential PET-MAD choosing the steps, 2 runs (101 atoms): 936 to 2,512 s each on 16 vCPUs (AMD EPYC).", "rev-vdW-DF2 relaxation of a slab in our DFT code (84 atoms): 28 s on 16 vCPUs (AMD EPYC).", "rev-vdW-DF2 single point on a slab in our DFT code, with a search for lower electronic states, 3 runs (84 to 101 atoms): 16 to 259 s each on 16 vCPUs (AMD EPYC).", "r²SCAN+rVV10 single point on a slab in our DFT code, with a search for lower electronic states, 2 runs (84 to 101 atoms): 105 to 227 s each on 16 vCPUs (AMD EPYC, Intel Xeon).", "optB88-vdW single point on a slab in our DFT code, with a search for lower electronic states, 2 runs (84 to 101 atoms): 30 to 71 s each on 16 vCPUs (AMD EPYC).", "RPBE single point on a slab in our DFT code, with a search for lower electronic states, 2 runs (84 to 101 atoms): 25 to 40 s each on 16 vCPUs (AMD EPYC).", "searches for saddles and their ends with a learned potential, and not DFT (101 atoms): 16 s on one shared H100.", "rev-vdW-DF2 force constants of an adsorbate by finite differences in our DFT code, 3 runs (101 atoms): 405 to 718 s each on 16 vCPUs (AMD EPYC, Intel Xeon)."]}